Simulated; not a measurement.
{"formula": "CrPSe3S", "space_group": "C2/m", "property": "one free layer's structure and bands, and the energy to peel it off the crystal", "method": {"name": "r²SCAN+rVV10, with HSE06 for the gap that is marked so", "program": "dft", "known_error": "Layers with moments or a Hubbard U are all but untested against measurement, and in our tests of r²SCAN+rVV10 on others its exfoliation energies lay within the wide scatter of measurements for three crystals and 35% under the one measurement for a fourth, the gaps of 11 monolayers were on average a fifth narrower than tunnelling spectra give on a substrate (which itself narrows them), and the ionisation energies of three dichalcogenides were within 0.15 eV of the usual values on a substrate, so that with the narrow gaps their affinities came out 0.4 to 0.6 eV too large, while wide-gap BN's ionisation energy was 1.5 eV too small. Those tests were all without HSE06."}, "notes": ["The layer's values leave out spin–orbit coupling.", "The free layer keeps the order of spins that it has within the crystal, though the crystal as a whole is antiferromagnetic, and no other was tried.", "The shortest contact between the crystal's layers is Se–Se.", "The layer was relaxed with about 14 Å of vacuum between its images, keeping its symmetry, and wasn't tested for distortions or unstable vibrations. Its cell is converged to about 0.3% by its stress, with any steps made between relaxations in fixed cells.", "The space group and the ground state are the bulk crystal's, as are the sizes of the errors in the later notes, though their warnings about the method hold for the layer too.", "The remaining notes are on the crystal's structure and ground state.", "Without a U, the gap in r²SCAN+rVV10 of a compound with moments on an open d shell can be several times too narrow.", "r²SCAN+rVV10 can choose the wrong magnetic order, or give one to a crystal that really has none."], "caution": "Some of these results are doubtful; see the notes after them.", "structure": {"free_layer": {"layer_group_in_its_standard_setting": "c2/m11", "cell": {"a": 6.806, "b": 6.806, "gamma": 113.63}, "columns": ["element", "x", "y", "height_Å", "moment_within_its_sphere_μB"], "atoms": [["Cr", 0.2425, 0.2425, 0.0, 2.79], ["Cr", 0.7575, 0.7575, 0.0, 2.79], ["P", 0.7986, 0.2014, -1.074, 0.02], ["P", 0.2014, 0.7986, 1.074, 0.02], ["Se", 0.1095, 0.3797, -1.987, -0.01], ["Se", 0.6203, 0.8905, -1.987, -0.01], ["Se", 0.6009, 0.3991, -1.271, -0.04], ["Se", 0.3991, 0.6009, 1.271, -0.04], ["Se", 0.3797, 0.1095, 1.987, -0.01], ["Se", 0.8905, 0.6203, 1.987, -0.01], ["S", 0.1246, 0.8754, -0.823, -0.04], ["S", 0.8754, 0.1246, 0.823, -0.04]], "relaxed_in": "r²SCAN+rVV10"}, "bulk_crystal": {"cell": {"a": 11.434, "b": 7.463, "c": 6.455, "beta": 90.91}, "sites": [["Cr", "4g", 0, 0.2415, 0], ["P", "4i", 0.2004, 0, 0.8383], ["Se", "4i", 0.3976, 0, 0.8061], ["Se", "8j", 0.1334, 0.2438, 0.6947], ["S", "4i", 0.1249, 0, 0.1314]], "relaxed_in": "r²SCAN+rVV10", "starting_structure": "a calculated one from the Open Quantum Materials Database"}}, "values": {"exfoliation_energy_meV_per_Å2": 16.8, "exfoliation_energy_meV_per_atom": 60, "layer_band_gap_eV": 0.76, "layer_gap_is_direct": true, "layer_least_direct_gap_within_one_spin_eV": 1.17, "layer_valence_top_at": "Γ", "layer_conduction_bottom_at": "Γ", "layer_band_gap_hse06_eV": 1.43, "layer_ionisation_energy_eV": 5.66, "layer_electron_affinity_eV": 4.9, "layer_magnetic_order": "ferromagnetic", "layer_net_moment_μB_per_formula_unit": 3.0, "layer_thickness_between_outermost_nuclei_Å": 3.97, "layer_strain_when_freed_percent": {"least": -0.4, "greatest": -0.2}, "layer_spacing_in_the_crystal_Å": 6.45, "shortest_contact_between_layers_Å": 3.69}, "ground_state": {"method": "r²SCAN+rVV10", "program": "dft", "energy_above_hull_meV_per_atom": 12, "magnetic_order": "antiferromagnetic"}, "notes_on_the_results": {"notes": ["The edges of the layer's gap belong to opposite spins.", "Where the edges lie is less sure than the gap, since other valleys may come close.", "In HSE06, by the DFT code, at the same positions and without spin–orbit coupling, the layer's gap is 1.43 eV. The crystal's gap in HSE06 is 1.29 eV."]}, "run_times": {"this_property": ["r²SCAN+rVV10 single point, 10 runs (spin-polarised): from 11 s (12 atoms, 25 k-points, cell with vacuum) to 1.7 min (24 atoms, 75 k-points) on 16 vCPUs (AMD EPYC), summing to 10 min.", "r²SCAN+rVV10 relaxation in a fixed cell, 4 runs (12 atoms, 25 k-points, spin-polarised, cell with vacuum): from 16 s (6 steps) to 23 s (5 steps) on 16 vCPUs (AMD EPYC), summing to 79 s.", "r²SCAN+rVV10 single point with band energies, 2 runs (12 atoms, 25 k-points, spin-polarised, cell with vacuum): 22 s (bands at 22 k-points) and 46 s (bands at 85 k-points) on 16 vCPUs (AMD EPYC).", "HSE06 single point with band energies (12 atoms, 9 k-points, bands at 4 k-points, spin-polarised, cell with vacuum): 68 s on 16 vCPUs (AMD EPYC).", "HSE06 single point (24 atoms, 18 k-points, spin-polarised): 43 s on 16 vCPUs (AMD EPYC).", "Together these used 3.8 vCPU-hours."]}}